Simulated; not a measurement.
{"formula": "LiV2O5", "space_group": "Pmn2_1", "property": "piezoelectric response", "method": {"name": "r²SCAN+U (U = 1 eV on V), from the Berry phases and stresses of strained cells, the Born charges and the vibrations at Γ, at 0 K, with those charges from Berry phases, and with the electronic permittivity in HSE06, in its magnetic order and averaged over that order's domains", "program": "dft", "known_error": "In our tests of r²SCAN on three crystals like wurtzite, d₃₃ was 2 to 20% from the measured one, and a soft crystal's coefficients, or those whose electrons' and atoms' parts largely cancel, can be much further off; none of those tests was on a magnet."}, "notes": ["Perturbation theory here doesn't take r²SCAN with spin, so the electronic permittivity, on which k² and g rest in part, is HSE06's. In our tests HSE06's electronic permittivity was 5% below the measured one in MnO, and 7 to 25% below PBEsol+U's in four oxides.", "The coefficients are the independent ones of one structural domain, in Voigt's notation, with x along a and y in the plane of a and b. e is for a held strain, and d for a free crystal. Both change sign in the inverted crystal.", "The remaining notes are on the crystal's structure and ground state.", "r²SCAN+U can choose the wrong magnetic order, or give one to a crystal that really has none.", "A U can give moments to a compound with one d electron that really has none, as it does the metal SrVO₃, and VO₂, whose ions really pair."], "caution": "Some of these results are doubtful; see the notes after them.", "structure": {"cell": {"a": 3.522, "b": 4.712, "c": 11.373}, "sites": [["Li", "2a", 0, 0.1918, 0], ["V", "2a", 0, 0.3599, 0.4009], ["V", "2a", 0, 0.416, 0.7009], ["O", "2a", 0, 0.0205, 0.4277], ["O", "2a", 0, 0.0791, 0.6944], ["O", "2a", 0, 0.4593, 0.2311], ["O", "2a", 0, 0.4949, 0.8761], ["O", "2a", 0, 0.5257, 0.5536]], "relaxed_in": "r²SCAN+U (U = 1 eV on V)", "starting_structure": "a calculated one from the Materials Project"}, "values": {"largest_longitudinal_e_C_per_m2": 0.94, "largest_longitudinal_d_pC_per_N": 6.5, "largest_shear_d_pC_per_N": 12.8, "size_of_hydrostatic_d_pC_per_N": 8.8, "largest_longitudinal_g_mV_m_per_N": 67.0, "largest_thickness_coupling_k2_percent": 4.3, "largest_shear_thickness_coupling_k2_percent": null, "largest_clamped_film_e31f_C_per_m2": null, "largest_harvesting_figure_GPa": null, "e_C_per_m2": {"e15": -0.56, "e24": -0.13, "e31": -0.26, "e32": -0.29, "e33": -0.94}, "d_pC_per_N": {"d15": -12.8, "d24": -6.1, "d31": 2.8, "d32": -5.4, "d33": -6.2}, "elastic_constants_GPa": {"C11": 181, "C12": 38.6, "C13": 90.4, "C22": 49.3, "C23": 22.4, "C33": 172, "C44": 20.9, "C55": 43.9, "C66": 20.7}}, "ground_state": {"method": "r²SCAN+U", "program": "dft", "energy_above_hull_meV_per_atom": 52, "magnetic_order": "antiferromagnetic"}, "notes_on_the_results": {"notes": ["The longitudinal e is largest in size along c, at −0.94 C/m². Of that, +0.34 comes from the electrons with the atoms held, and −1.28 from the atoms' shifts.", "A plate's most nearly longitudinal thickness vibration has a coupling k² of up to 4.3%, with the plate's normal along c. Along it, the static permittivity with the cell held is 12.7, and the stiffness against stretching is 172 GPa. A shear thickness vibration's k² is too unsure to count as a result, since a small error in the forces would change it by more than a quarter.", "A clamped film's transverse coefficient e₃₁,f is too unsure to count as a result, since a small error in the forces would change it by more than a quarter.", "In size, the largest longitudinal d is 6.5 pC/N, along (x, y, z) = (0.00, 0.52, 0.86). The largest voltage coefficient g of a plate with electrodes on its faces, which is d over the free crystal's permittivity, both along its normal, is 67.0 mV m/N, along (x, y, z) = (0.00, 0.75, 0.66). The largest shear coefficient of any cut is 12.8 pC/N in size, with the field along a, and the shear in a plane that contains the field. The hydrostatic coefficient, which is the polarisation that an equal pressure on all sides gives, is 8.8 pC/N in size. For a field along the polar axis, in whichever sense gives the larger result, the least of the three principal strain coefficients is −2.8 pC/N.", "Those oversensitive figures came out as follows: the shear k² 5.1%, e₃₁,f 0.38 C/m² and e₃₁,f²/ε 1.1 GPa.", "For comparison, the crystal was relaxed again and calculated wholly in PBEsol, with a U of 2.4 eV on V. Its volume there is 0.2% larger. Its gap on the k-mesh is then 1.38 eV. That gives a largest longitudinal e of 0.92 C/m² and d of 7.6 pC/N. That relaxation, and any run in PBEsol with phonons or Berry phases, count in this record's times, but not in its values.", "The remaining notes are on the crystal's structure and ground state.", "The crystal lies 52 meV per atom above another structure of this formula, one from the Materials Project in space group Pnma."]}, "run_times": {"this_property": ["r²SCAN+U finite-difference Γ-point phonons with their ground state (32 atoms, 72 k-points, spin-polarised): 54 s on one H100 GPU.", "r²SCAN+U single point with Berry-phase polarisation (32 atoms, 196 k-points, spin-polarised): 3.5 min on 4 vCPUs (Intel Xeon 6975P-C).", "r²SCAN+U single point with Berry-phase polarisation, 50 runs (32 atoms, spin-polarised): from 38 s (108 k-points) to 4.5 min (196 k-points) on 16 vCPUs, summing to 89 min.", "r²SCAN+U single point with Berry-phase polarisation, 7 runs (32 atoms, 196 k-points, spin-polarised): 7 s each on one H100 GPU, summing to 48 s.", "HSE06 single point (32 atoms, 20 k-points, spin-polarised): 15 min on 16 vCPUs (AMD EPYC).", "HSE06 DFPT permittivity and Born charges with their ground state (32 atoms, 20 k-points, further k-points of its own for the field's response, spin-polarised): 13 min on 32 vCPUs (AMD EPYC).", "PBEsol+U single point, 3 runs (32 atoms, spin-polarised): from 20 s (24 k-points) to 71 s (96 k-points) on 4 vCPUs, summing to 2.1 min.", "PBEsol+U search for the lowest filling of the orbitals (32 atoms, 8 k-points, spin-polarised, light settings): 15 s on 4 vCPUs (Intel Xeon 6975P-C).", "PBEsol+U relaxation (32 atoms, 24 k-points, spin-polarised, 7 steps): 88 s on 4 vCPUs (Intel Xeon 6975P-C).", "PBEsol+U single point with band energies, 3 runs (32 atoms, 96 k-points, spin-polarised): from 87 s (bands at 21 k-points) to 3.1 min (bands at 19 k-points) on 4 vCPUs (Intel Xeon), summing to 7.5 min.", "PBEsol+U DFPT Γ-point phonons, permittivity and Born charges with their ground state (32 atoms, 72 k-points, further k-points of its own for the field's response, spin-polarised): 8.0 min on 16 vCPUs (AMD EPYC).", "PBEsol+U single point with Berry-phase polarisation, 9 runs (32 atoms, 108 k-points, spin-polarised): 47 to 95 s each on 16 vCPUs (Intel Xeon), summing to 10 min.", "Together these used 41 vCPU-hours and 1.7 min of an H100."]}}